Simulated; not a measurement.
{"formula": "C5H9N2O8Yb", "space_group": "C222_1", "property": "Bader charges", "method": {"name": "r²SCAN+rVV10, with Bader's analysis of the density", "program": "our DFT code", "known_error": "In our tests on over 100 crystals, our DFT code's and VASP's mean charges of an element differed by 0.01 e in the median, and by about 0.3 e at most, in perchlorates, where our DFT code's match a calculation with all the electrons."}, "notes": ["Sites are numbered by element in the order of the structure's list, and are given only where an element's atoms differ by 0.05 e or more.", "A Bader charge is not an oxidation state: in a salt it's usually smaller, and in an alloy it also counts how the atoms share the space.", "Our own script averages the atoms' charges, and gives any maximum of the density on a bond between two like atoms of a non-metal or metalloid to those atoms.", "The values leave out spin–orbit coupling.", "The remaining notes are on the crystal's structure and ground state.", "r²SCAN binds trivalent Yb too weakly, by about 0.6 eV for each Yb atom beyond its usual error, and divalent YbCl₂ by 0.4, in our tests against measurement. It also puts Yb's filled 4f levels too high, which narrows the gap of a compound of divalent Yb or closes it.", "Beside the open 4f shell of trivalent Ce, Eu or Yb, the gap in r²SCAN+rVV10 usually opens at the 4f levels, and was 4 to 8 times too narrow in our tests on five oxides.", "With spin–orbit coupling a gap in r²SCAN+rVV10 is usually too narrow, so it needn't be nearer the real one than the gap without.", "r²SCAN+rVV10 can choose the wrong magnetic order, or give one to a crystal that really has none."], "caution": "The crystal's structure or ground state is in some doubt; see the notes after the results.", "values": {"mean_charges_e": {"N": -1.35, "H": 0.28, "Yb": 2.3, "C": 1.64, "O": -1.29}, "charges_of_unlike_sites_e": {"H1": 0.08, "H2": 0.18, "H3": 0.07, "H4": 0.5, "H5": 0.07, "H6": 0.52, "C1": 1.73, "C2": 1.31, "C3": 1.72, "C4": 1.72}, "mean_basin_volumes_Å3": {"N": 17.3, "H": 4.5, "Yb": 11.8, "C": 6.4, "O": 15.1}}, "structure": {"cell": {"a": 6.578, "b": 18.173, "c": 8.327}, "sites": [["N", "8c", 0.1419, 0.0594, 0.1671], ["H", "4a", 0.7468, 0, 0], ["H", "4b", 0, 0.1526, 0.25], ["H", "4b", 0, 0.8092, 0.25], ["H", "8c", 0.1609, 0.0037, 0.1729], ["H", "8c", 0.215, 0.2105, 0.4419], ["H", "8c", 0.2396, 0.0908, 0.101], ["Yb", "4b", 0, 0.3565, 0.25], ["C", "4a", 0.579, 0, 0], ["C", "4b", 0, 0.0927, 0.25], ["C", "4b", 0, 0.8698, 0.25], ["C", "8c", 0.2372, 0.2569, 0.5259], ["O", "8c", 0.0126, 0.4502, 0.4256], ["O", "8c", 0.1658, 0.0979, 0.7251], ["O", "8c", 0.1729, 0.3189, 0.4838], ["O", "8c", 0.1741, 0.2554, 0.1567]], "relaxed_in": "r²SCAN+rVV10", "starting_structure": "a measured one from the Crystallography Open Database"}, "ground_state": {"method": "r²SCAN+rVV10", "program": "our DFT code", "energy_above_hull_meV_per_atom": 122, "magnetic_order": "ferromagnetic", "kind_of_order_is_decided_in_this_method": false}, "notes_on_the_results": {"notes": ["The basins leave out 4% of the cell, where the density is under 0.001 electrons per bohr³.", "The remaining notes are on the crystal's structure and ground state.", "The magnetic order is undecided, since the lowest states are too close to rank with confidence."]}, "run_times": {"this_property": ["Our DFT code, r²SCAN+rVV10 single point with Bader charges (50 atoms, 100 k-points, spin-polarised): 3.4 min on 16 vCPUs (AMD EPYC)."]}}